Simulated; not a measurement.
{"formula": "BaAgMgF6", "space_group": "C2/m", "property": "band gap and magnetic moments under pressure", "method": {"name": "r²SCAN, from cells of slightly less and more volume with the shape and atoms relaxed, at 0 K", "program": "dft", "known_error": "In our tests of r²SCAN on nine mostly stiff crystals without moments, the gap's dE/d ln V was on average 1.0 eV from the measured one and its dE/dP 7 meV per GPa, though a soft crystal's error per GPa can be many times that, and those tests say nothing of a magnet's slopes."}, "notes": ["The remaining notes are on the crystal's structure and ground state.", "r²SCAN can choose the wrong magnetic order, or give one to a crystal that really has none."], "caution": "Some of these results are doubtful; see the notes after them.", "values": {"gap_slope_with_pressure_meV_per_GPa": -8.6, "gap_slope_with_log_volume_eV": 0.43, "least_direct_gap_slope_with_log_volume_eV": 0.62, "log_moment_slope_with_log_volume": -0.05, "hydrostatic_bulk_modulus_GPa": 49.9}, "structure": {"cell": {"a": 11.56, "b": 7.124, "c": 7.409, "beta": 118.92}, "sites": [["Ag", "4e", 0.25, 0.25, 0], ["Ba", "4i", 0.3465, 0, 0.6105], ["Mg", "2a", 0, 0, 0], ["Mg", "2c", 0, 0, 0.5], ["F", "4i", 0.0653, 0, 0.8026], ["F", "4i", 0.3656, 0, 0.1314], ["F", "8j", 0.1333, 0.202, 0.1413], ["F", "8j", 0.1339, 0.1906, 0.5452]], "relaxed_in": "r²SCAN", "starting_structure": "a calculated one from the Alexandria database"}, "ground_state": {"method": "r²SCAN", "program": "dft", "energy_above_hull_meV_per_atom": 45, "band_gap_eV": 1.25, "magnetic_order": "antiferromagnetic"}, "notes_on_the_results": {"notes": ["With 2% less and more volume (steps of 0.02 in ln V), and the shape and atoms relaxed, in the same magnetic order, the pressure changes by +1.05 and −0.95 GPa, which is a bulk modulus of 49.9 GPa. Each 1% of volume changes a by 0.18%, b by 0.03% and c by 0.61%, and the angles too.", "The r²SCAN gap changes by −11 meV when squeezed and by +6 meV when stretched, so dE/d ln V is 0.43 eV and dE/dP is −8.6 meV per GPa. The two sides differ, so that slope is rough.", "The least direct gap changes by −16 meV when squeezed and by +9 meV when stretched, so its dE/d ln V is 0.62 eV and its dE/dP is −12.3 meV per GPa. The two sides differ, so that slope is rough.", "The integral of the spin density's size, which is 0.11 μB per atom, changes by +0.09% when squeezed and by −0.10% when stretched, so d ln m/d ln V is −0.05.", "A slope of under 1 eV in the volume is within the method's error, so even its sign is unsure.", "The remaining notes are on the crystal's structure and ground state.", "The crystal's relaxation began in space group Imma with 18 atoms in the primitive cell, and didn't keep that symmetry.", "Without a U, the gap in r²SCAN of a compound with moments on an open d shell can be several times too narrow."]}, "run_times": {"this_property": ["r²SCAN relaxation in a fixed cell, 7 runs (36 atoms, 72 k-points, spin-polarised): from 59 s (1 step) to 2.2 min (5 steps) on 16 vCPUs (AMD EPYC), summing to 11 min.", "r²SCAN single point, 2 runs (18 atoms, 144 k-points, spin-polarised): 24 to 25 s each on 16 vCPUs (AMD EPYC).", "r²SCAN single point with band energies, 3 runs (18 atoms, 144 k-points, bands at 89 k-points, spin-polarised): 33 to 34 s each on 16 vCPUs (AMD EPYC), summing to 1.7 min.", "Together these used 3.6 vCPU-hours."]}}